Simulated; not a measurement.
{"formula": "NaFeZr2F11", "space_group": "C2/m", "property": "magnetic ground state among collinear orders", "method": {"name": "r²SCAN+U (U = 2.5 eV on Fe)", "program": "dft", "known_error": "On oxides and halides with a U in our tests, it told rightly whether a magnet has a net moment or is an antiferromagnet in 158 of 184, missed measured ordered moments by 0.3 μB on average, and gave an order to 10 of 11 that really have none. Its competing phases and elements may have used one too. Put on one zero, their energies agreed within 0.13 meV per atom in nine of ten, but about one magnetic run in fifty ended in another state."}, "notes": ["The moments are spins alone, and a site's is that within a sphere whose radius is about 0.4 of its atom's shortest bond.", "A label such as F3 counts that element's sites, in the structure's order.", "In our tests on five chlorides and bromides, the gap in r²SCAN with a U was up to 1.5 eV too narrow. We have tested no fluoride, whose gap may be several eV too narrow."], "caution": "Some of these results are doubtful; see the notes after them.", "structure": {"cell": {"a": 9.152, "b": 6.764, "c": 7.823, "beta": 116.49}, "sites": [["Na", "2a", 0, 0, 0], ["Fe", "2c", 0, 0, 0.5], ["Zr", "4i", 0.4948, 0, 0.7654], ["F", "2d", 0, 0.5, 0.5], ["F", "4g", 0, 0.3294, 0], ["F", "4i", 0.2457, 0, 0.6514], ["F", "4i", 0.267, 0, 0.1068], ["F", "8j", 0.0188, 0.2078, 0.3094]], "relaxed_in": "r²SCAN+U (U = 2.5 eV on Fe)", "starting_structure": "a measured one from the Crystallography Open Database"}, "values": {"magnetic_order": "antiferromagnetic", "kind_of_order_is_decided_in_this_method": false, "net_moment_μB_per_formula_unit": 0.0, "site_moments_μB": {"Fe": [3.48, -3.48], "F3": [0.03, -0.03]}, "list_of_orders": [{"order": "the ground state's order (spins opposed in half of the Fe–Fe pairs at 5.69 Å and all at 7.82 Å)", "energy_meV_per_magnetic_atom": -0.4}, {"order": "spins opposed in half of the Fe–Fe pairs at 5.69 Å and none at 7.82 Å", "energy_meV_per_magnetic_atom": -0.4}, {"order": "spins opposed in all of the Fe–Fe pairs at 5.69 Å and all at 7.82 Å", "energy_meV_per_magnetic_atom": -0.1}, {"order": "spins opposed in all of the Fe–Fe pairs at 5.69 Å and none at 7.82 Å", "energy_meV_per_magnetic_atom": -0.1}, {"order": "parallel spins", "energy_meV_per_magnetic_atom": 0}]}, "ground_state": {"method": "r²SCAN+U", "program": "dft", "energy_above_hull_meV_per_atom": 3}, "notes_on_the_results": {"notes": ["By their coarse meshes of k-points, the list's energies can be several meV off.", "The lowest orders that were compared lie within 1 meV per magnetic atom of each other, so in this method the crystal would order only below about 10 K, if at all, unless other pairs of spins couple more strongly.", "The magnetic order is undecided, since the lowest states are too close to rank with confidence. One of them has a net moment of 4.0 μB per formula unit, and the values are for another. Spins are opposed in half of the Fe–Fe pairs at 5.69 Å and in all at 6.76 Å. The spins form alternating (1 1 −1) layers, 4.9 Å apart.", "This is the lowest state found from seven collinear starts. The list's distances and energies, per Fe, are from rougher runs with fewer k-points, on the structure relaxed from parallel spins. With the full k-points, and relaxed only where that promised a gain, this state lies 0.4 meV per Fe below parallel spins. Relaxing this order promised next to no gain, so its structure is the one to which the parallel start relaxed. The gap depends on the order: in r²SCAN+U and on the same k-points, another state, with a net moment of 4.0 μB per formula unit, has a gap that is 0.05 eV narrower. The list leaves out further states, from 0.0 up.", "The electrons with a U may settle in several states, and this is the lowest that a search found in this cell."]}}